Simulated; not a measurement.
{"formula": "TiAl3", "space_group": "I4/mmm", "property": "dilute substitutional solute", "of": {"solute": "Zn"}, "method": {"name": "r²SCAN supercell, relaxed in a fixed cell and corrected for its strain", "program": "dft", "known_error": "In pure non-magnetic metals, plain r²SCAN missed 22 measured heats of solution by 0.13 eV on average and up to 0.5, 32 changes of volume by 0.6 Å³ and up to 3.8, with transition metals' the worst, and 18 bindings with a vacancy by 0.07 eV and up to 0.2, and all three heats at saturation were 0.3 to 0.7 eV too high; no compound was checked."}, "notes": ["One atom of Zn took the place of one of Al or Ti in a supercell of 64 atoms that repeats every 10.8 Å, and the atoms were relaxed in the fixed cell. Each of three unlike sites was calculated.", "No site between the atoms was calculated. Each relaxation kept its starting symmetry, so a lower form with less would have been missed. Zero-point motion and the entropy of vibrations are left out.", "An element's sites are numbered in the order in which the structure lists them."], "caution": "The crystal's structure or ground state is in some doubt; see the notes after the results.", "structure": {"cell": {"a": 3.824, "c": 8.562}, "sites": [["Ti", "2a", 0, 0, 0], ["Al", "2b", 0, 0, 0.5], ["Al", "4d", 0, 0.5, 0.25]], "relaxed_in": "r²SCAN", "starting_structure": "a calculated one from the Materials Project"}, "values": {"replaces": "Al", "site": ["Al", "4d", 0, 0.5, 0.25], "heat_of_solution_from_its_element_eV": 0.22, "chemical_potential_of_the_replaced_atom_for_that_heat_from_its_element_eV": -0.31, "heat_of_solution_at_saturation_eV": 0.51, "change_of_volume_Å3_per_solute_atom": -1.0, "strongest_binding_with_a_neighbouring_vacancy_that_is_not_rare_at_that_chemical_potential_eV": 0.19, "that_vacancy_is_of": "Ti"}, "ground_state": {"method": "r²SCAN", "program": "dft", "energy_above_hull_meV_per_atom": 9, "magnetic_order": "none"}, "notes_on_the_results": {"notes": ["Its heat of solution on Al2 is 0.22 eV, counted from hcp Zn (space group P6_3/mmc). That is for the growth of the host that favours the solute most, with a chemical potential, counted from the element at 0 K, of −0.31 eV for Al, in equilibrium with solid TiAl₂ from the Materials Project. It would be 0.27 eV on Al1 and 0.76 eV on Ti, in the growth that favours each. So those differences aren't site preferences. In a growth in which the host is poorest in Al, the Zn prefers the site of Al2 to that of Ti by 1.48 eV. In a growth in which the host is poorest in Ti, the Zn prefers the site of Al2 to that of Ti by 0.23 eV. At saturation the heat on Al2 is 0.51 eV, with chemical potentials, counted from the elements at 0 K, of 0.00 eV for Zn and −0.03 eV for Al, in equilibrium with solid TiZnAl₂ from the Materials Project. The higher that is, the less dissolves.", "Relaxing moves the nearest atoms: 8 Al by 0.03 Å inwards on average; 4 Ti by 0.02 Å outwards on average. By the cell's stress and the host's bulk modulus, each atom of Zn would shrink the crystal by 1.0 Å³, or 7% of a mean atom's volume. No moment was put on the solute.", "Its binding energy with a vacancy of Ti at 2.87 Å is 0.19 eV, so they attract. There the Zn, which is on Al2, moves 0.03 Å away from the empty site. With other neighbours it is 0.06 eV for Al2 at 2.70 Å and 0.02 eV for Al1 at 2.87 Å. Each is counted from the solute and the vacancy in cells of their own, with every cell corrected for its strain. A lone vacancy takes 1.84 eV on Ti, 2.25 eV on Al1 and 2.51 eV on Al2, in the growth for which the heat of solution is given. A kind that takes over 0.3 eV more than the cheapest is rare, and its binding doesn't count.", "The remaining notes are on the crystal's structure and ground state.", "The crystal lies 9 meV per atom above another structure of this formula, in space group I4/mmm too but with its atoms arranged differently."]}, "run_times": {"this_property": ["Choice of a supercell: 3 s on 16 vCPUs (AMD EPYC).", "r²SCAN single point, 9 runs: from 6 s (4 atoms, 2,304 k-points) to 3.2 min (63 atoms, 144 k-points) on 4 vCPUs, summing to 11 min.", "r²SCAN single point (64 atoms, 144 k-points): 3 s on one H100 GPU.", "r²SCAN single point, 11 runs: from 24 s (64 atoms, 16 k-points, spin-polarised) to 5.3 min (63 atoms, 144 k-points, spin-polarised) on 16 vCPUs (AMD EPYC), summing to 16 min.", "r²SCAN relaxation in a fixed cell, 17 runs (16 k-points): from 11 s (64 atoms, 4 steps) to 68 s (63 atoms, spin-polarised, 4 steps) on 16 vCPUs, summing to 7.1 min.", "r²SCAN relaxation in a fixed cell, 3 runs (16 k-points): from 59 s (64 atoms, 4 steps) to 1.7 min (63 atoms, spin-polarised, 2 steps) on 4 vCPUs (Intel Xeon), summing to 3.8 min.", "Together these used 7.1 vCPU-hours and 3 s of an H100.", "Its runs, timed or not, include those on the perfect crystal, but not any shared ones behind its elements' energies and its competing phases."]}}